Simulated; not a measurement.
{"formula": "KNaTlCl3", "space_group": "P2_1/m", "property": "Bader charges", "method": {"name": "r²SCAN+rVV10, with Bader's analysis of the density", "program": "our DFT code", "known_error": "In our tests on over 100 crystals, our DFT code's and VASP's mean charges of an element differed by 0.01 e in the median, and by about 0.3 e at most, in perchlorates, where our DFT code's match a calculation with all the electrons."}, "notes": ["Sites are numbered by element in the order of the structure's list, and are given only where an element's atoms differ by 0.05 e or more.", "A Bader charge is not an oxidation state: in a salt it's usually smaller, and in an alloy it also counts how the atoms share the space.", "Our own script averages the atoms' charges, and gives any maximum of the density on a bond between two like atoms of a non-metal or metalloid to those atoms.", "The values leave out spin–orbit coupling.", "The remaining notes are on the crystal's structure and ground state.", "Without spin–orbit coupling, the gap in r²SCAN+rVV10 of a halide of Tl or Pb is typically about 10% too narrow.", "With spin–orbit coupling a gap in r²SCAN+rVV10 is usually too narrow, so it needn't be nearer the real one than the gap without."], "values": {"mean_charges_e": {"K": 0.86, "Na": 0.87, "Tl": 0.69, "Cl": -0.81}, "charges_of_unlike_sites_e": {"Cl1": -0.82, "Cl2": -0.73, "Cl3": -0.87}, "mean_basin_volumes_Å3": {"K": 21.4, "Na": 9.8, "Tl": 34.2, "Cl": 35.8}}, "structure": {"cell": {"a": 9.114, "b": 4.231, "c": 9.862, "beta": 91.74}, "sites": [["K", "2e", 0.1388, 0.25, 0.173], ["Na", "2e", 0.1305, 0.25, 0.5879], ["Tl", "2e", 0.6134, 0.25, 0.1808], ["Cl", "2e", 0.1235, 0.25, 0.8543], ["Cl", "2e", 0.623, 0.25, 0.8919], ["Cl", "2e", 0.8324, 0.25, 0.5657]], "relaxed_in": "r²SCAN+rVV10", "starting_structure": "a calculated one from the Alexandria database"}, "ground_state": {"method": "r²SCAN+rVV10", "program": "our DFT code", "energy_above_hull_meV_per_atom": 98, "magnetic_order": "none"}, "notes_on_the_results": {"notes": ["The basins leave out 9% of the cell, where the density is under 0.001 electrons per bohr³."]}, "run_times": {"this_property": ["Our DFT code, r²SCAN+rVV10 single point with Bader charges (12 atoms, 108 k-points): 12 s on 16 vCPUs (Intel Xeon)."]}}